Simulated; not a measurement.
{"formula": "Ca4AsPO", "space_group": "I4mm", "property": "self-trapping of a carrier as a small polaron", "of": {"carrier": "electron"}, "method": {"name": "r²SCAN supercell at one k-point, searched from several distortions in PBEsol, with the carrier's self-interaction avoided by taking its energy from an orbital of the distorted, neutral cell and its forces from a run with a twentieth of it", "program": "VASP 6.6.1, with our DFT code for the permittivities", "known_error": "In 34 cases in oxides and halides, of which only three were free holes, it agreed with measurement on whether a carrier traps itself."}, "notes": ["A starting distortion around a single atom was calculated for Ca, and for no other element.", "Only a few of the crystal's bonds and sites were distorted, so a trap elsewhere isn't ruled out.", "The remaining notes are on the crystal's structure and ground state.", "The gap in r²SCAN is typically 20 to 30% too narrow, by our tests."], "values": {"trapping_energy_eV": 0.0}, "structure": {"cell": {"a": 4.508, "c": 15.245}, "sites": [["Ca", "2a", 0, 0, 0], ["Ca", "2a", 0, 0, 0.3455], ["Ca", "4b", 0, 0.5, 0.1679], ["As", "2a", 0, 0, 0.8071], ["P", "2a", 0, 0, 0.5342], ["O", "2a", 0, 0, 0.164]], "relaxed_in": "r²SCAN", "starting_structure": "a calculated one from the Alexandria database"}, "ground_state": {"method": "r²SCAN", "program": "our DFT code", "energy_above_hull_meV_per_atom": 1, "magnetic_order": "none"}, "notes_on_the_results": {"notes": ["The supercell has 49 atoms, and its images lie 10.1 Å apart. In that cell, at one mean-value k-point, away from Γ, VASP relaxed four starting distortions with PBEsol, in which none bound the electron, and then the likeliest of them with r²SCAN. In r²SCAN, at that k-point, the undistorted cell's lowest empty orbital is 92% on Ca and 6% on As, counting only what lies within spheres about the atoms, which would miss much of it if it is s-like.", "No self-trapped electron was found. From the likeliest starting structure it spread too far to count as localised in both functionals, even when the forces that it exerts on the atoms were artificially increased. So the trapping energy is given as 0. A large polaron, wider than the cell, isn't ruled out."]}, "run_times": {"this_property": ["Our DFT code, r²SCAN single point (7 atoms, 75 k-points): 5 s on 4 vCPUs (Intel Xeon).", "Our DFT code, r²SCAN DFPT Γ-point phonons, permittivity and Born charges with their ground state (7 atoms, 100 k-points, 600-point k-mesh for the density and further k-points of its own for the field's response): 45 s on 16 vCPUs (Intel Xeon)."]}}